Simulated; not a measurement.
{"formula": "Ni5Pt4Au", "space_group": "P4/mmm", "property": "orbital make-up of the electronic states", "method": {"name": "r²SCAN, with Löwdin's projections of the states", "program": "our DFT code", "known_error": "In our tests on 61 crystals, our DFT code and VASP agreed within 0.05 eV on a centre and 1 point on a share nine times in ten, but another choice of orbitals often changes a share by 10 to 60% of itself, and typically moves a centre by 0.1 eV, or by 0.3 for an early metal's d and 0.7 for a metal's p."}, "notes": ["Our DFT code projects the states on free atoms' orbitals, made orthogonal by Löwdin's method, and our own script averages over energy, so counts and shares are approximate.", "A shell's centre is the mean energy of the middle 80% of its filled states, over all its element's atoms, and its marks are the means around their 10% and 90% points. Its count includes its share of the bonds, so a formally empty shell has one too.", "Energies are from the Fermi level, and states are counted down to −12 eV. A shell may have gaps between its marks, so its centre is a mean and needn't be a level. Weight in a distant band can pull a mark far out, and the centre too.", "Densities of states are of both spins, and are converged to about 5%, except beside narrow peaks and in dips. Those at the Fermi level are averaged over about 0.1 eV, so beside a steep edge they take in its tail.", "The rest of the states lies in shells that aren't named, such as most elements' outer s, or in no orbital, as between the atoms. Most metals' empty p shells aren't projected on, so their neighbours' counts and shares take in part of that weight.", "These states are calculated without spin–orbit coupling, which would split Au 5d and Pt 5d.", "The remaining notes are on the crystal's structure and ground state.", "r²SCAN can give a metal moments that are too large, or that the real one lacks, and can choose the wrong order."], "caution": "The crystal's structure or ground state is in some doubt; see the notes after the results.", "structure": {"cell": {"a": 2.724, "c": 17.915}, "sites": [["Ni", "1a", 0, 0, 0], ["Ni", "2g", 0, 0, 0.1982], ["Ni", "2g", 0, 0, 0.3945], ["Pt", "2h", 0.5, 0.5, 0.099], ["Pt", "2h", 0.5, 0.5, 0.297], ["Au", "1d", 0.5, 0.5, 0.5]], "relaxed_in": "r²SCAN", "starting_structure": "a calculated one from the Alexandria database"}, "values": {"filled_shells": {"Ni 3d": {"electrons_per_atom": 8.7, "centre_eV": -1.94, "lower_mark_eV": -4.3, "upper_mark_eV": -0.5}, "Pt 5d": {"electrons_per_atom": 9.0, "centre_eV": -3.72, "lower_mark_eV": -6.0, "upper_mark_eV": -1.0}, "Au 5d": {"electrons_per_atom": 9.7, "centre_eV": -4.92, "lower_mark_eV": -6.7, "upper_mark_eV": -2.3}}, "states_at_the_fermi_level_per_eV_per_atom": 1.02, "mean_states_per_eV_per_atom_in_ranges_from_the_fermi_level": {"−1.5 to 0 eV": 1.72, "−0.3 to 0 eV": 1.14, "0 to 0.3 eV": 0.89, "0 to 1.5 eV": 0.58}, "shares_at_the_fermi_level_percent": {"Ni 3d": 66, "Pt 5d": 22, "Au 5d": 2, "the rest": 10}, "states_at_the_fermi_level_per_eV_per_atom_of_its_element": {"Ni 3d": 1.36, "Pt 5d": 0.56, "Au 5d": 0.17}}, "ground_state": {"method": "r²SCAN", "program": "our DFT code", "energy_above_hull_meV_per_atom": 32, "magnetic_order": "ferromagnetic", "kind_of_order_is_decided_in_this_method": false}, "notes_on_the_results": {"notes": ["Within 1.5 eV of the Fermi level the density of states, per eV and atom and averaged over about 0.1 eV, is highest (2.30) at −1.20 eV. Within 1.5 eV of the Fermi level it is lowest (0.24) at the upper end of that range.", "The remaining notes are on the crystal's structure and ground state.", "The magnetic order is undecided, since the lowest states are too close to rank with confidence."]}, "run_times": {"this_property": ["Our DFT code, r²SCAN single point with density of states (10 atoms, 507 k-points, 2,304-point k-mesh for the density of states, spin-polarised): 51 s on 16 vCPUs (AMD EPYC)."]}}